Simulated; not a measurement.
{"formula": "AlNpF6", "space_group": "Fm-3m", "property": "magnetic ordering temperature, exchange couplings and magnons", "method": {"name": "r²SCAN+U (U = 1 eV on Np) fit to collinear orders' energies, with a classical Monte Carlo", "program": "The DFT code and UppASD 6.0.2", "known_error": "Our tests had too few crystals with such spins to give its error."}, "notes": ["These values belong to the calculated collinear order, which may well not be the real one, and another order would have others.", "The couplings are from the energies of collinear orders, with the relaxed crystal held. 10 runs were made, in cells of up to 32 atoms. The k-meshes have 16 to 36 points. The order's distortion, which is averaged out of the structure, is left out of these runs too. It lowers the calculated order, so the model can understate that order's stability and its ordering temperature.", "The remaining notes are on the crystal's structure and ground state.", "The ground state's moments on neptunium are the spins alone, without the orbital moments that spin–orbit coupling brings. The real moments on neptunium, and their order, may be quite different, or they may vanish.", "An order of f orbitals can distort a crystal far more here than it really does.", "With spin–orbit coupling a gap in r²SCAN+U is usually too narrow, so it needn't be nearer the real one than the gap without.", "r²SCAN+U can choose the wrong magnetic order, or give one to a crystal that really has none."], "caution": "Some of these results are doubtful; see the notes after them.", "values": {"curie_temperature_K": null}, "structure": {"cell": {"a": 8.251}, "sites": [["Al", "4a", 0, 0, 0], ["Np", "4b", 0.5, 0.5, 0.5], ["F", "24e", 0.219, 0, 0]], "relaxed_in": "r²SCAN+U (U = 1 eV on Np)", "starting_structure": "a calculated one from the Alexandria database"}, "ground_state": {"method": "r²SCAN+U", "program": "dft", "energy_above_hull_meV_per_atom": 113, "magnetic_order": "ferromagnetic", "kind_of_order_is_decided_in_this_method": false}, "notes_on_the_results": {"notes": ["The fit is too poor for any of the figures below to be given as a value. Such a misfit comes from couplings of more than two spins, from orbitals that are filled differently in different orders, or from longer couplings than could be fitted.", "They are fitted to E = −Σ J e·e over pairs of unit vectors, so a positive J favours parallel spins. There are 2 couplings, out to 8.3 Å, which take in those of longer bonds. Of the couplings, 1 is too small to tell from none, and taken as none. The fit misses the energies by 0.00 meV per spin, where those energies span 0.02 meV per spin. The spins are Np 4.0 μB, by the orders' net moments. Spin–orbit coupling is left out, and the functional describes the f moments of Np badly, so what follows may be far from the truth.", "No coupling reaches 0.01 meV, so its spins are as good as free, and there are no values.", "The remaining notes are on the crystal's structure and ground state.", "The magnetic order is undecided, since the lowest states are too close to rank with confidence.", "An order of the f orbitals strains the crystal by up to 2.3% and shifts atoms by up to 0.03 Å, which is averaged out in the structure that is given."]}, "run_times": {"this_property": ["r²SCAN+U single point, 8 runs (spin-polarised): from 67 s (16 atoms, 36 k-points) to 3.3 min (32 atoms, 16 k-points) on 4 vCPUs (Intel Xeon), summing to 15 min.", "r²SCAN+U single point, 2 runs (32 atoms, 16 k-points, spin-polarised): 29 to 41 s each on 16 vCPUs (Intel Xeon).", "Together these used 78 vCPU-minutes."]}}